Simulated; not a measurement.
{"formula": "La3Co4Ni2", "space_group": "C2/m", "property": "Bader charges", "method": {"name": "r²SCAN, with Bader's analysis of the density", "program": "our DFT code", "known_error": "In our tests on over 100 crystals, our DFT code's and VASP's mean charges of an element differed by 0.01 e in the median, and by about 0.3 e at most, in perchlorates, where our DFT code's match a calculation with all the electrons."}, "notes": ["A Bader charge is not an oxidation state: in a salt it's usually smaller, and in an alloy it also counts how the atoms share the space.", "Our own script averages the atoms' charges, and gives any maximum of the density on a bond between two like atoms of a non-metal or metalloid to those atoms.", "Electrons between the atoms, as in an electride, count as an atom's unless the density has a maximum there.", "The remaining notes are on the crystal's structure and ground state.", "r²SCAN puts the magnetic metals Cr, Fe and Co too low in energy beside many of their compounds, so one that has been made can seem unstable, most of all where that element is among its competing phases.", "r²SCAN can give a metal moments that are too large, or that the real one lacks, and can choose the wrong order."], "structure": {"cell": {"a": 11.021, "b": 3.957, "c": 8.197, "beta": 98.66}, "sites": [["La", "2a", 0, 0, 0], ["La", "4i", 0.3366, 0, 0.3381], ["Co", "4i", 0.0524, 0, 0.3934], ["Co", "4i", 0.2761, 0, 0.9451], ["Ni", "4i", 0.3861, 0, 0.7294]], "relaxed_in": "r²SCAN", "starting_structure": "a calculated one from the Alexandria database"}, "values": {"mean_charges_e": {"La": 1.4, "Co": -0.63, "Ni": -0.84}, "mean_basin_volumes_Å3": {"La": 22.1, "Co": 18.2, "Ni": 18.8}}, "ground_state": {"method": "r²SCAN", "program": "our DFT code", "energy_above_hull_meV_per_atom": 95, "magnetic_order": "antiferromagnetic"}, "run_times": {"this_property": ["Our DFT code, r²SCAN single point with Bader charges (18 atoms, 300 k-points, spin-polarised): 83 s on 16 vCPUs (AMD EPYC)."]}}